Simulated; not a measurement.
{"step": "Ti(NH)Br3* → Ti(NH)Br2* + Br*", "face": "TiN(100)", "about": "Part of a network of reactions for the thermal atomic layer deposition of TiN on itself. The slab was cut from the crystal at rev-vdW-DF2's lattice (a = 4.230 Å), and is 6.4 Å thick, with its lowest 50% of atoms held and N and Ti outermost. In rev-vdW-DF2 it had the lowest surface energy of 6 endings with the film's own formula, of 6 low-index faces that aren't polar, each in its smallest cell. In rev-vdW-DF2's tests of this slab with Cl, CO and an adatom, a finer k-mesh than the energies' moved an energy of adsorption by up to 0.03 eV (1.4%), a wider cell (where the site was the same) by 0.010 eV (0.5%), and more held layers by 0.12 eV (6.2%), where the percentages are of those energies' mean size. Its low work function can bring the program's warning of density in the vacuum, but 7.5 Å more vacuum moved the energies of NH₃, NH₂ and Br by under 0.001 eV (0.1% of their binding). Vibrations are taken on a rigid slab, so by the reduced mass the stretch of a bond to one of its N, other than H's, can be a quarter or more too low.", "method": "Plane-wave PAW DFT in our DFT code. rev-vdW-DF2 made the structures and vibrations, from starts that learned potentials proposed, and r²SCAN+rVV10, optB88-vdW and RPBE are single points on those structures. optB88-vdW is close kin to rev-vdW-DF2, so their agreement shows little, and RPBE has no dispersion, so it binds large fragments too weakly. A star marks what is adsorbed. Each fragment is alone in its cell on a clean face, where a film that grows is crowded and rough. Energies are electronic, with no zero-point energy unless they say so. The slab is Ti48N48, with its lowest 48 atoms held, in a cell of 1.07 nm² by 22.5 Å, with a dipole correction. Its k-mesh is 2×2 shifted for structures and 3×3 for energies, which are extrapolated from a Gaussian smearing of 0.2 eV. Each energy had a search for lower electronic states. rev-vdW-DF2's also tested for a magnet, and the other methods have spin only where it found one. Wavenumbers are with the slab held still, so by the reduced mass the stretch of a bond to one of its atoms is too low, by up to about half where that atom is much the lighter. Reactants and products are each at their lowest found, and apart, from runs that aren't among those timed here. Atoms count as bonded within 1.22 times the sum of their covalent radii plus 0.1 Å, and hollows of different stacking aren't told apart.", "search": "The learned potential PET-MAD began 18 scans and 40 guesses with the bonds half made, and refined the lowest, which it also tried at 24 other places. Another learned potential climbed from 32 copies of the lowest tops. DFT tried 1 of the lowest paths, and a lower one may exist. Moves between sites and conformers are taken to be faster than the step. One calculator jumped between all these structures, which is the likely cause of any warning on its trajectory's energy.", "known_errors": ["Against 15 barriers of small molecules on Ru, Rh, Ir and NiAl, derived from measurements (three are those of functionals that match molecular beams, one of them RPBE), the mean absolute error was 0.41 eV (46% of the mean size) in rev-vdW-DF2, 0.50 (55%) in r²SCAN+rVV10, 0.35 (39%) in optB88-vdW and 0.16 (18%) in RPBE. On average rev-vdW-DF2 put the 7 from the gas 0.56 eV (77%) too low, the 5 splittings on the surface 0.29 eV (31%) too low and the 3 recombinations 0.28 eV (22%) too high. In rev-vdW-DF2, 29 differences between them of over 0.2 eV (0.87 on average) were 58% off, and 86% had the right sign. So rev-vdW-DF2 missed our pass mark (0.2 eV and 25%, with differences under 50% off and 85% right in sign). RPBE met it. Trends between faces are barely tested. No measured case had a halogen, a precursor or a large ligand, or was on Mo or a silicide.", "In all 26 whole reactions that were checked against tabulated enthalpies (of metal halides, carbonyls and RuO₄), all four methods put the way from the gaseous precursor to the film too far uphill, by a mean 1.6 to 1.9 eV a molecule (47% to 57% of the mean size). Their spread doesn't show this error, and how it's shared among the steps is unknown.", "A random 162 steps were searched again on PET-MAD alone, about three times as hard and from another seed. In rev-vdW-DF2 its top was over 0.1 eV lower (about 14% of a typical barrier) in 24, and that much higher in 11. Only 10 of the lower ones were converged saddles that lead to the products, and those were at most 0.5 eV lower.", "As a test of the program alone, VASP made r²SCAN+rVV10 single points on the same structures for 1099 steps of smaller fragments without spin. Its barriers differed from our DFT code's by a mean 0.004 eV (0.6% of their mean size), and by at most 0.03."], "outcome": "The top is a saddle that was converged on DFT's forces, with a negative curvature along its mode. DFT relaxations from its two sides gave the structures before and after it. Those could stop at 0.05 eV/Å, so either may be a shelf and no true minimum.", "top_above_the_reactants_eV": {"rev-vdW-DF2": 0.65, "r²SCAN+rVV10": 0.7, "optB88-vdW": 0.63, "RPBE": 0.57, "range": "0.13 eV, 20% of their mean size (0.07 eV without RPBE)"}, "reaction_energy_eV": {"rev-vdW-DF2": 0.48, "r²SCAN+rVV10": 0.49, "optB88-vdW": 0.46, "RPBE": 0.19, "range": "0.30 eV, 74% of their mean size (0.03 eV without RPBE)", "signs": "agree"}, "rates": {"about": "By transition-state theory, at kT/h over the highest in free energy of the top and the two sides, with no tunnelling, diffusion or count of equivalent paths. Where two fragments meet, a constant is per site, and is to be multiplied by both coverages. The adsorbate's atoms vibrate harmonically on a rigid slab, with imaginary modes and those under 50 cm⁻¹ raised to that, which understates the entropy of what is loosely bound.", "°C": [200, 300, 400], "forward": {"rev-vdW-DF2_zero_point_change_to_the_top_eV": -0.01, "rev-vdW-DF2_prefactor_over_the_top_at_300_°C_per_s": "6.0e+12", "log10_rate_constant_per_s": {"rev-vdW-DF2": [6.0, 7.2, 8.0], "r²SCAN+rVV10": [5.4, 6.7, 7.6], "optB88-vdW": [6.1, 7.3, 8.1], "RPBE": [6.8, 7.9, 8.6], "range": [1.4, 1.2, 1.0], "range_without_RPBE": [0.7, 0.6, 0.5]}}, "backward": {"rev-vdW-DF2_zero_point_change_to_the_top_eV": 0.0, "rev-vdW-DF2_prefactor_over_the_top_at_300_°C_per_s": "5.7e+11", "log10_rate_constant_per_s": {"rev-vdW-DF2": [9.9, 10.2, 10.4], "r²SCAN+rVV10": [9.5, 9.9, 10.2], "optB88-vdW": [9.8, 10.2, 10.4], "RPBE": [7.7, 8.4, 8.9], "range": [2.2, 1.8, 1.5], "range_without_RPBE": [0.4, 0.3, 0.2]}}}, "in_rev-vdW-DF2": {"apart": {"Ti(NH)Br3*": "Ti to 1 N and 4 Ti; Br to 1 Ti (×3); N to 1 Ti", "Ti(NH)Br2*": "Ti to 1 N and 4 Ti; Br to 1 Ti (×2); N to 1 Ti", "Br*": "Br to 1 Ti"}, "along_the_path": {"before": {"eV_against_the_top_on_the_structures_mesh": -0.65, "parting_Ti1–Br4_Å": 2.66, "bonded": "Ti to 1 N and 4 Ti; Br to 1 Ti (×3); N to 1 Ti"}, "top": {"eV_against_the_top_on_the_structures_mesh": 0.0, "parting_Ti1–Br4_Å": 3.96, "bonded": "Ti to 1 N and 4 Ti; Br to 1 Ti (×2); Br to 2 Ti; N to 1 Ti"}, "after": {"eV_against_the_top_on_the_structures_mesh": -0.14, "parting_Ti1–Br4_Å": 5.12, "bonded": "Ti to 1 N and 4 Ti; Br to 1 Ti (×3); N to 1 Ti"}}, "at_the_top": {"bonds_to_the_slab_Å": {"Ti1–N(s)": [1.97], "Ti1–Ti(s)": [2.8, 3.04, 3.11, 3.3], "Br2–Ti(s)": [2.75], "Br3–Ti(s)": [2.82], "Br4–Ti(s)": [2.75, 3.05], "N5–Ti(s)": [2.02]}, "own_bonds_Å": {"Ti1–Br2": 2.48, "Ti1–Br3": 2.48, "Ti1–N5": 1.8, "N5–H6": 1.02}, "bader_charge_e": -1.04, "bader_charges_e": {"Ti1": 1.7, "Br2": -0.6, "Br3": -0.62, "Br4": -0.65, "N5": -1.25, "H6": 0.38}, "work_function_eV": {"clean": 3.17, "with_it": 4.38}, "d_band_centre_of_the_bonded_atoms_when_clean_eV": 0.79, "largest_move_of_a_slab_atom_Å": 0.21, "wavenumbers_cm-1": "29i 48 59 73 83 89 100 127 133 180 216 321 325 399 432 570 740 3403", "structure_Å": "Ti1 0.00 0.00 2.09; Br2 0.76 -2.29 2.70; Br3 0.15 2.38 2.77; Br4 3.93 -0.36 2.45; N5 -1.78 -0.27 2.06; H6 -2.52 -0.38 2.76; Ti(s) -1.89 -0.31 0.05; Ti(s) 0.69 -2.05 -0.04; Ti(s) 2.44 0.53 -0.06; Ti(s) -0.14 2.27 -0.04; N(s) 0.26 0.10 0.14; Ti(s) 4.82 -1.12 -0.03"}}, "run_times": ["a search for a fragment's poses with the learned potential PET-MAD (102 atoms): 652 s on 16 vCPUs (Intel Xeon).", "a search for a step's saddles with the learned potential PET-MAD (102 atoms): 325 s on 16 vCPUs (AMD EPYC).", "rev-vdW-DF2 search for a saddle and its ends in our DFT code, with the learned potential PET-MAD choosing the steps (102 atoms): 368 s on 16 vCPUs (AMD EPYC).", "rev-vdW-DF2 relaxation of a slab in our DFT code (96 atoms): 72 s on 16 vCPUs (Intel Xeon).", "rev-vdW-DF2 single point on a slab in our DFT code, with a search for lower electronic states, 3 runs (96 to 102 atoms): 50 to 320 s each on 16 vCPUs (AMD EPYC, Intel Xeon).", "r²SCAN+rVV10 single point on a slab in our DFT code, with a search for lower electronic states, 2 runs (96 to 102 atoms): 131 to 450 s each on 16 vCPUs (AMD EPYC, Intel Xeon).", "optB88-vdW single point on a slab in our DFT code, with a search for lower electronic states, 2 runs (96 to 102 atoms): 53 to 105 s each on 16 vCPUs (AMD EPYC, Intel Xeon).", "RPBE single point on a slab in our DFT code, with a search for lower electronic states, 2 runs (96 to 102 atoms): 39 to 47 s each on 16 vCPUs (AMD EPYC, Intel Xeon).", "searches for saddles and their ends with a learned potential, and not DFT (102 atoms): 22 s on one shared H100.", "rev-vdW-DF2 force constants of an adsorbate by finite differences in our DFT code (102 atoms): 528 s on 16 vCPUs (AMD EPYC)."]}